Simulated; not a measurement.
{"step": "cyclo[CH(O)CHCHCHCH]* → CHCHCHCH(CH)O*", "face": "Mo(111)", "about": "Part of a network of reactions for the thermal atomic layer deposition of Mo on itself. The slab was cut from the crystal at rev-vdW-DF2's lattice (a = 3.149 Å), and is 9.7 Å thick, with its lowest 50% of atoms held. In rev-vdW-DF2 its surface energy is 8% above that of the lowest face that was tried, (110). In rev-vdW-DF2's tests of this slab with Cl, CO and an adatom, a finer k-mesh than the energies' moved an energy of adsorption by up to 0.03 eV (1.5%), a wider cell (where the site was the same) by 0.010 eV (0.6%), and more held layers by 0.06 eV (3.7%), where the percentages are of those energies' mean size.", "method": "Plane-wave PAW DFT in our DFT code. rev-vdW-DF2 made the structures and vibrations, from starts that learned potentials proposed, and r²SCAN+rVV10, optB88-vdW and RPBE are single points on those structures. optB88-vdW is close kin to rev-vdW-DF2, so their agreement shows little, and RPBE has no dispersion, so it binds large fragments too weakly. A star marks what is adsorbed. Each fragment is alone in its cell on a clean face, where a film that grows is crowded and rough. Energies are electronic, with no zero-point energy unless they say so. The slab is Mo84, with its lowest 42 atoms held, in a cell of 1.20 nm² by 27.5 Å, with a dipole correction. Its k-mesh is 2×2 shifted for structures and 3×3 shifted for energies, which are extrapolated from a Gaussian smearing of 0.2 eV. Each energy had a search for lower electronic states. rev-vdW-DF2's also tested for a magnet, and the other methods have spin only where it found one. Wavenumbers are with the slab held still, so by the reduced mass the stretch of a bond to one of its atoms is too low, by up to about half where that atom is much the lighter. Reactants and products are each at their lowest found, and apart, from runs that aren't among those timed here. Atoms count as bonded within 1.22 times the sum of their covalent radii plus 0.1 Å, and hollows of different stacking aren't told apart.", "search": "The learned potential PET-MAD began 18 scans and 40 guesses with the bonds half made, and refined the lowest, which it also tried at 24 other places. Another learned potential climbed from 32 copies of the lowest tops. DFT tried 2 of the lowest paths, and a lower one may exist. Moves between sites and conformers are taken to be faster than the step. One calculator jumped between all these structures, which is the likely cause of any warning on its trajectory's energy.", "known_errors": ["Against 15 barriers of small molecules on Ru, Rh, Ir and NiAl, derived from measurements (three are those of functionals that match molecular beams, one of them RPBE), the mean absolute error was 0.41 eV (46% of the mean size) in rev-vdW-DF2, 0.50 (55%) in r²SCAN+rVV10, 0.35 (39%) in optB88-vdW and 0.16 (18%) in RPBE. On average rev-vdW-DF2 put the 7 from the gas 0.56 eV (77%) too low, the 5 splittings on the surface 0.29 eV (31%) too low and the 3 recombinations 0.28 eV (22%) too high. In rev-vdW-DF2, 29 differences between them of over 0.2 eV (0.87 on average) were 58% off, and 86% had the right sign. So rev-vdW-DF2 missed our pass mark (0.2 eV and 25%, with differences under 50% off and 85% right in sign). RPBE met it. Trends between faces are barely tested. No measured case had a halogen, a precursor or a large ligand, or was on Mo or a silicide.", "A random 162 steps were searched again on PET-MAD alone, about three times as hard and from another seed. In rev-vdW-DF2 its top was over 0.1 eV lower (about 14% of a typical barrier) in 24, and that much higher in 11. Only 10 of the lower ones were converged saddles that lead to the products, and those were at most 0.5 eV lower.", "As a test of the program alone, VASP made r²SCAN+rVV10 single points on the same structures for 1099 steps of smaller fragments without spin. Its barriers differed from our DFT code's by a mean 0.004 eV (0.6% of their mean size), and by at most 0.03."], "outcome": "The top is a saddle that was converged on DFT's forces, with a negative curvature along its mode. DFT relaxations from its two sides gave the structures before and after it. Those could stop at 0.05 eV/Å, so either may be a shelf and no true minimum.", "top_above_the_reactants_eV": {"rev-vdW-DF2": 0.95, "r²SCAN+rVV10": 0.91, "optB88-vdW": 0.98, "RPBE": 1.15, "range": "0.24 eV, 24% of their mean size (0.07 eV without RPBE)"}, "reaction_energy_eV": {"rev-vdW-DF2": -0.11, "r²SCAN+rVV10": -0.23, "optB88-vdW": -0.02, "RPBE": 0.21, "range": "0.44 eV, 309% of their mean size (0.21 eV without RPBE)", "signs": "differ, but only by RPBE's"}, "rates": {"about": "By transition-state theory, at kT/h over the highest in free energy of the top and the two sides, with no tunnelling, diffusion or count of equivalent paths. Where two fragments meet, a constant is per site, and is to be multiplied by both coverages. The adsorbate's atoms vibrate harmonically on a rigid slab, with imaginary modes and those under 50 cm⁻¹ raised to that, which understates the entropy of what is loosely bound.", "°C": [200, 300, 400], "forward": {"rev-vdW-DF2_zero_point_change_to_the_top_eV": -0.1, "rev-vdW-DF2_prefactor_over_the_top_at_300_°C_per_s": "9.7e+12", "log10_rate_constant_per_s": {"rev-vdW-DF2": [3.8, 5.5, 6.7], "r²SCAN+rVV10": [4.2, 5.8, 6.9], "optB88-vdW": [3.5, 5.2, 6.4], "RPBE": [1.7, 3.7, 5.1], "range": [2.5, 2.1, 1.8], "range_without_RPBE": [0.7, 0.6, 0.5]}}, "backward": {"rev-vdW-DF2_zero_point_change_to_the_top_eV": 0.01, "rev-vdW-DF2_prefactor_over_the_top_at_300_°C_per_s": "7.2e+12", "log10_rate_constant_per_s": {"rev-vdW-DF2": [1.5, 3.5, 4.9], "r²SCAN+rVV10": [0.6, 2.7, 4.3], "optB88-vdW": [2.0, 3.9, 5.3], "RPBE": [2.6, 4.4, 5.7], "range": [2.0, 1.7, 1.4], "range_without_RPBE": [1.4, 1.2, 1.0]}}}, "in_rev-vdW-DF2": {"apart": {"cyclo[CH(O)CHCHCHCH]*": "O to 1 Mo; C to 1 Mo (×2); C to 2 Mo (×2)", "CHCHCHCH(CH)O*": "C to 2 Mo (×2); C to 1 Mo; C to 4 Mo; H to 1 Mo; O to 2 Mo"}, "along_the_path": {"before": {"eV_against_the_top_on_the_structures_mesh": -0.79, "parting_C8–C10_Å": 1.46, "bonded": "O to 2 Mo; C to 1 Mo (×2); C to 2 Mo (×2)"}, "top": {"eV_against_the_top_on_the_structures_mesh": 0.0, "parting_C8–C10_Å": 2.15, "bonded": "O to 2 Mo; C to 1 Mo; C to 2 Mo (×3)"}, "after": {"eV_against_the_top_on_the_structures_mesh": -1.02, "parting_C8–C10_Å": 3.01, "bonded": "O to 2 Mo; C to 1 Mo; C to 2 Mo (×2); C to 4 Mo; H to 1 Mo"}}, "at_the_top": {"bonds_to_the_slab_Å": {"O1–Mo(s)": [2.03, 2.18], "C4–Mo(s)": [2.15], "C6–Mo(s)": [2.44, 2.54], "C8–Mo(s)": [2.04, 2.35], "C10–Mo(s)": [2.38, 2.43]}, "own_bonds_Å": {"O1–C2": 1.46, "C2–C4": 1.51, "C4–C6": 1.46, "C6–C8": 1.44, "C2–C10": 1.57}, "bader_charge_e": -1.91, "bader_charges_e": {"O1": -1.06, "C2": 0.45, "C4": -0.23, "C6": -0.21, "C8": -0.46, "C10": -0.51}, "work_function_eV": {"clean": 4.27, "with_it": 3.89}, "d_band_centre_of_the_bonded_atoms_when_clean_eV": -0.15, "largest_move_of_a_slab_atom_Å": 0.14, "wavenumbers_cm-1": "351i 133 219 232 265 319 347 379 411 474 531 596 627 707 735 796 802 854 876 933 988 1063 1128 1166 1220 1267 1285 1307 2779 2865 2903 2952 3015", "structure_Å": "O1 0.00 0.00 1.27; C2 -0.39 -1.26 1.90; H3 -0.66 -0.97 2.94; C4 0.84 -2.13 1.92; H5 1.61 -1.85 2.66; C6 0.56 -3.55 1.79; H7 1.09 -4.26 2.43; C8 -0.80 -3.88 1.44; H9 -1.35 -4.55 2.15; C10 -1.68 -1.92 1.29; H11 -2.42 -1.97 2.11; Mo(s) 1.07 -0.02 -0.63; Mo(s) -1.53 0.50 0.04; Mo(s) 1.94 -2.46 0.10; Mo(s) 0.26 -4.37 -0.60; Mo(s) -2.30 -3.87 0.06; Mo(s) -3.09 -1.45 -0.63"}}, "run_times": ["a search for a fragment's poses with the learned potential PET-MAD (95 atoms): 689 s on 16 vCPUs (Intel Xeon).", "a search for a step's saddles with the learned potential PET-MAD (95 atoms): 364 s on 16 vCPUs (AMD EPYC).", "rev-vdW-DF2 search for a saddle and its ends in our DFT code, with the learned potential PET-MAD choosing the steps (95 atoms): 1,936 s on 16 vCPUs (Intel Xeon).", "rev-vdW-DF2 relaxation of a slab in our DFT code (84 atoms): 71 s on 16 vCPUs (Intel Xeon).", "rev-vdW-DF2 single point on a slab in our DFT code, with a search for lower electronic states, 3 runs (84 to 95 atoms): 73 to 640 s each on 16 vCPUs (AMD EPYC, Intel Xeon).", "r²SCAN+rVV10 single point on a slab in our DFT code, with a search for lower electronic states, 2 runs (84 to 95 atoms): 173 to 220 s each on 16 vCPUs (AMD EPYC).", "optB88-vdW single point on a slab in our DFT code, with a search for lower electronic states, 2 runs (84 to 95 atoms): 70 to 139 s each on 16 vCPUs (AMD EPYC).", "RPBE single point on a slab in our DFT code, with a search for lower electronic states, 2 runs (84 to 95 atoms): 80 to 448 s each on 16 vCPUs (AMD EPYC, Intel Xeon).", "searches for saddles and their ends with a learned potential, and not DFT (95 atoms): 24 s on one shared H100.", "rev-vdW-DF2 force constants of an adsorbate by finite differences in our DFT code, 2 runs (95 atoms): 755 to 1,783 s each on 16 vCPUs (AMD EPYC, Intel Xeon)."]}